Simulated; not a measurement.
{"formula": "CaP", "space_group": "P-62m", "property": "self-trapping of a carrier as a small polaron", "of": {"carrier": "electron"}, "method": {"name": "r²SCAN supercell at one k-point, searched from several distortions in PBEsol, with the carrier's self-interaction avoided by taking its energy from an orbital of the distorted, neutral cell and its forces from a run with a twentieth of it, and corrected for the cell's size", "program": "VASP 6.6.1, with our DFT code for the permittivities, and pydefect 0.10.1 for the correction", "known_error": "In 34 cases in oxides and halides, of which only three were free holes, it agreed with measurement on whether a carrier traps itself."}, "structure": {"cell": {"a": 7.638, "c": 5.724}, "sites": [["Ca", "3f", 0.3083, 0, 0], ["Ca", "3g", 0.6428, 0, 0.5], ["P", "2e", 0, 0, 0.3042], ["P", "4h", "1/3", "2/3", 0.2007]], "relaxed_in": "r²SCAN", "starting_structure": "a calculated one from the Materials Project"}, "values": {"trapping_energy_eV": null}, "ground_state": {"method": "r²SCAN", "program": "our DFT code", "energy_above_hull_meV_per_atom": 0, "magnetic_order": "none"}, "notes_on_the_results": {"notes": ["The supercell has 48 atoms, and its images lie 9.5 Å apart. In that cell, at one mean-value k-point, away from Γ, VASP relaxed three starting distortions with PBEsol, and then with r²SCAN the two lowest that stayed localised. In r²SCAN, at that k-point, the undistorted cell's lowest empty orbital is 58% on P and 42% on Ca, counting only what lies within spheres about the atoms, which would miss much of it if it is s-like. The electron's level is the energy of the lowest empty orbital of the distorted, neutral cell.", "Self-trapping energy: not settled, since from one starting structure its level reached the other band edge, which a semilocal gap puts too near, and the method can't follow it there. Another starting structure left the electron on and around one P (one with 6 Ca and 1 P neighbours), where it gains 0.18 eV over a free one at the conduction-band bottom, so by this method the trapping energy is at least that.", "In that state its level lies 0.75 eV below the conduction-band bottom. But little of this electron lies on any one atom. Beside defects, such electrons came out up to 1 eV deeper than in HSE06, so it may really be free. These numbers, and the structure below, are only for information and may be wrong.", "17% of its orbital is on one P, with 48% in all on three more P, up to 5.7 Å away. The first P's bond to P, of 2.20 Å, lengthens by 0.19 Å, and its 6 bonds to Ca, of 2.92 to 2.96 Å, shorten by between 0.02 and 0.08 Å.", "These energies already include pydefect's correction for the cell's small size, mostly for the ions' polarisation beyond it. It lowers the electron's energy by 0.10 eV and deepens its level by 0.19 eV, but those parts depend on the supercell. The correction uses a high-frequency permittivity of 6.1 to 9.6 by axis, and a static permittivity of 10.0 to 15.3 by axis.", "The remaining notes are on the crystal's structure and ground state.", "At its size, the gap in r²SCAN is typically 20 to 40% too narrow, by our tests, and can be under half the real one."]}, "run_times": {"this_property": ["Our DFT code, r²SCAN single point (12 atoms, 36 k-points): 12 s on 4 vCPUs (Intel Xeon).", "Our DFT code, r²SCAN DFPT Γ-point phonons, permittivity and Born charges with their ground state (12 atoms, 96 k-points, 288-point k-mesh for the density and further k-points of its own for the field's response): 81 s on 16 vCPUs (AMD EPYC).", "pydefect, finite-size charge corrections, 5 runs: 3 to 5 s each on 4 vCPUs (AMD EPYC), summing to 21 s."]}}